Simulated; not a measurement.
{"formula": "YbOs2Al10", "space_group": "Cmcm", "property": "electric field gradients and quadrupole couplings", "method": {"name": "r²SCAN", "program": "dft", "known_error": "These runs use's own PAW data, which differ from the ground state's."}, "notes": ["The gradients are for atoms at rest. Vzz is the tensor's principal value of largest size. A coupling is the size of eQVzz/h, for the isotope's tabulated quadrupole moment Q (Stone, IAEA, INDC(NDS)-0833, 2021). A site's number counts its element's sites in the structure's order.", "Spin–orbit coupling is left out, which can move the gradients at and beside Yb and Os. In our tests it moved some heavy elements' by next to nothing, and Bi's in Bi₂Se₃ by over half.", "We haven't compared a gradient at Os with measurement, so the known error doesn't cover it.", "The remaining notes are on the crystal's structure and ground state.", "r²SCAN binds trivalent Yb too weakly, by about 0.6 eV for each Yb atom beyond its usual error, and divalent YbCl₂ by 0.4, in our tests against measurement. It also puts Yb's filled 4f levels too high, which narrows the gap of a compound of divalent Yb or closes it."], "caution": "Some of these results are doubtful; see the notes after them.", "values": {"sites": {"Yb": {"Vzz_1e21_V_per_m2": null}, "Os": {"Vzz_1e21_V_per_m2": 7.1, "asymmetry": 0.27, "Vzz_axis": "at 24° to its shortest bond (to Al)", "isotope": "189Os", "quadrupole_coupling_size_MHz": 148, "highest_NQR_line_MHz": 74.8}, "Al1": {"Vzz_1e21_V_per_m2": -4.62, "asymmetry": 0.04, "isotope": "27Al", "quadrupole_coupling_size_MHz": 16.4, "highest_NQR_line_MHz": 4.91}, "Al2": {"Vzz_1e21_V_per_m2": 2.7, "asymmetry": 0.28, "isotope": "27Al", "quadrupole_coupling_size_MHz": 9.58, "highest_NQR_line_MHz": 2.83}, "Al3": {"Vzz_1e21_V_per_m2": 3.71, "asymmetry": 0.11, "isotope": "27Al", "quadrupole_coupling_size_MHz": 13.2, "highest_NQR_line_MHz": 3.94}, "Al4": {"Vzz_1e21_V_per_m2": -0.41, "asymmetry": 0.98, "isotope": "27Al", "quadrupole_coupling_size_MHz": 1.47, "highest_NQR_line_MHz": 0.389}, "Al5": {"Vzz_1e21_V_per_m2": 3.64, "asymmetry": 0.62, "isotope": "27Al", "quadrupole_coupling_size_MHz": 12.9, "highest_NQR_line_MHz": 3.63}}}, "structure": {"cell": {"a": 9.055, "b": 10.203, "c": 9.074}, "sites": [["Yb", "4c", 0, 0.1247, 0.25], ["Os", "8d", 0.25, 0.25, 0], ["Al", "8e", 0.2236, 0, 0], ["Al", "8f", 0, 0.1565, 0.5999], ["Al", "8f", 0, 0.3763, 0.0473], ["Al", "8g", 0.1518, 0.6303, 0.25], ["Al", "8g", 0.2234, 0.3644, 0.25]], "relaxed_in": "r²SCAN", "starting_structure": "a measured one from the Crystallography Open Database"}, "ground_state": {"method": "r²SCAN", "program": "dft", "energy_above_hull_meV_per_atom": 0, "magnetic_order": "none"}, "notes_on_the_results": {"notes": ["In 10²¹ V/m², Vzz comes out as −1.08 (asymmetry 0.88) at Yb. That isn't given as a value, since the f shell may be partly filled, and this calculation can't be relied on for which of its orbitals are filled.", "By Löwdin's projections in the DFT code, Os's d orbitals hold 7.39 electrons, and dxy + dx²−y² − (dxz + dyz)/2 − dz² is +0.01, with z along the axis of Vzz. These counts move charge from anions to cations, so they compare only between sites with like neighbours, and to about 0.03 electron. A positive imbalance makes Vzz more positive, but uneven p orbitals, which aren't counted, often outweigh it.", "At Al1, Al2, Al3, Al4 and Al5, a coarser mesh of k-points may change the gradient by up to a quarter, or by 0.04 × 10²¹ V/m² where it is small.", "Where the asymmetry is near 1, Vzz's sign and axis say little.", "The remaining notes are on the crystal's structure and ground state.", "Spin–orbit coupling takes the ground state's density of states at the Fermi level from 0.44 to 0.63 per eV per atom. So large a change may come from a sharp peak, and is then unreliable."]}, "run_times": {"this_property": ["r²SCAN single point with electric field gradients (26 atoms, 256 k-points): 1.9 min on 4 vCPUs (Intel Xeon).", "r²SCAN single point with electric field gradients on a coarser k-mesh as a check (26 atoms, 128 k-points): 39 s on 4 vCPUs (Intel Xeon).", "r²SCAN single point (26 atoms, 240 k-points): 33 s on 16 vCPUs (AMD EPYC).", "Together these used 19 vCPU-minutes."]}}